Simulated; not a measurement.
{"formula": "FeUI6", "space_group": "C2/m", "property": "a calculation that gave no result", "of": {"calculation": "a fit to the energies of spin orders", "settings": {"transition": "Néel"}}, "method": {"name": "a fit to the energies of spin orders, for the crystal as relaxed in r²SCAN+U+rVV10 (U = 2.5 eV on Fe)", "program": "The DFT code for the ground state"}, "notes": ["The remaining notes are on the crystal's structure and ground state.", "A partly filled 5f shell has several states in r²SCAN, and a calculation can end in one that is up to 0.1 eV per atom above the lowest, with another gap and another ranking of the magnetic orders.", "The ground state's moments on uranium are the spins alone, without the orbital moments that spin–orbit coupling brings. The real moments on uranium, and their order, may be quite different, or they may vanish.", "r²SCAN puts the filled 5f levels of uranium too high and the empty ones too low, so the real gap may be much wider than r²SCAN's, as it was by 1.5 to 2 eV in our tests of three dioxides.", "r²SCAN+U+rVV10 can choose the wrong magnetic order, or give one to a crystal that really has none."], "structure": {"cell": {"a": 7.294, "b": 12.597, "c": 6.945, "beta": 90.41}, "sites": [["Fe", "2a", 0, 0, 0], ["U", "2c", 0, 0, 0.5], ["I", "4i", 0.3247, 0, 0.7647], ["I", "8j", 0.164, 0.1615, 0.2338]], "relaxed_in": "r²SCAN+U+rVV10 (U = 2.5 eV on Fe)", "starting_structure": "a calculated one from the Alexandria database"}, "ground_state": {"method": "r²SCAN+U+rVV10", "program": "dft", "energy_above_hull_meV_per_atom": 0, "magnetic_order": "antiferromagnetic"}, "notes_on_the_results": {"notes": ["The calculation in r²SCAN+U+rVV10 (U = 2.5 eV on Fe) gave no ordering temperature. The couplings were to be fitted to the energies of collinear orders. 16 runs were made, in cells of up to 32 atoms, of which 1 is left out, for moments that changed their sizes or directions. The k-meshes have 16 to 64 points. That leaves too few to fix the couplings, so there are no values. Spins that turn over or change size with their order don't follow a Heisenberg model.", "The remaining notes are on the crystal's structure and ground state.", "The crystal's structure is within 0.1 Å of space group P-31m."]}, "run_times": {"this_calculation": ["r²SCAN+U+rVV10 single point, 14 runs (spin-polarised): from 3.1 min (8 atoms, 64 k-points) to 76 min (32 atoms, 16 k-points) on 16 vCPUs, summing to 5.0 h.", "r²SCAN+U+rVV10 single point, 2 runs (32 atoms, 16 k-points, spin-polarised): 25 to 77 min each on 32 vCPUs (Intel Xeon).", "r²SCAN+U+rVV10 single point, with its SCF unconverged, 2 runs (8 atoms, 64 k-points, spin-polarised): 9.6 to 9.7 min each on 4 vCPUs (Intel Xeon).", "r²SCAN+U+rVV10 single point, with its SCF unconverged, 2 runs (32 atoms, 16 k-points, spin-polarised): 18 to 32 min each on 16 vCPUs (Intel Xeon).", "Together these used 148 vCPU-hours."]}}